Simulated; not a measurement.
{"formula": "Eu3MoO6", "space_group": "R-3", "property": "band gap", "method": {"name": "HSE06, without phonons or spin–orbit coupling", "program": "dft", "known_error": "In our tests HSE06 and r²SCAN disagreed on which magnets are half-metals, as on Co₂MnSi and Co₂FeSi, and we have no test of one spin's gap against measurement."}, "notes": ["HSE06 exaggerates a metal's splitting of the spins, and can make a half-metal of one that really has no such gap, or no moments.", "The calculation keeps the crystal's symmetry, so it could miss a gap that needs orbitals or charges to order, or atoms to pair.", "Spin–orbit coupling, which is left out, can open a gap in a partly filled 4d or 5d shell.", "The remaining notes are on the crystal's structure and ground state.", "r²SCAN can make the volume of a compound of divalent Eu 5% too small. It also binds trivalent Eu too weakly, by about 0.6 eV for each Eu atom beyond its usual error, in our test against measurement.", "r²SCAN can give a metal moments that are too large, or that the real one lacks, and can choose the wrong order."], "caution": "Some of these results are doubtful; see the notes after them.", "values": {"band_gap_eV": 0.0, "gap_of_one_spin_eV": 4.76}, "structure": {"cell": {"a": 9.712, "c": 11.077}, "sites": [["Eu", "18f", 0.0415, 0.2684, 0.2021], ["Mo", "3a", 0, 0, 0], ["Mo", "3b", 0, 0, 0.5], ["O", "18f", 0.0269, 0.1799, 0.8943], ["O", "18f", 0.0291, 0.1871, 0.4037]], "relaxed_in": "r²SCAN", "starting_structure": "a guess, made by putting other elements into another crystal's structure, and relaxing or resizing it with learned potentials"}, "ground_state": {"method": "r²SCAN", "program": "dft", "energy_above_hull_meV_per_atom": 0, "band_gap_eV": 0.0, "magnetic_order": "ferromagnetic"}, "notes_on_the_results": {"notes": ["The bands touch, cross or nearly do, so any gap is under 0.05 eV.", "The band edges aren't followed once the gap has closed, so how far the bands overlap or have crossed is unknown.", "It is a half-metal in HSE06: the minority spin has a gap of 4.76 eV, with the Fermi level about 3.8 eV above the gap's lower edge.", "HSE06's state is the lower of two that were found with the d or f orbitals filled differently, by 3 meV per atom.", "In r²SCAN it is a half-metal too.", "The remaining notes are on the crystal's structure and ground state.", "Its Eu has a moment of about 6 μB, which marks it as trivalent, or nearly so. The real trivalent ion has no moment in its ground state, since its orbital moment, which is left out here, cancels its spin. r²SCAN also puts its one empty majority-spin 4f level at or just above the Fermi level, which closes any real gap or makes it far too narrow.", "The Mo ions lie on a symmetry axis and, by a rough count from the net moment, may have their d level partly filled. Uniform strains that split it led to no clearly lower state, but no run started from a Jahn–Teller distortion that alternates from ion to ion. So r²SCAN could have missed a gap that needs such a distortion, or an order of the orbitals or charges.", "r²SCAN puts europium's filled 4f states too high, which often closes a gap, and then makes its magnetic order unreliable. In that functional the crystal's electrons nearly fill whole bands, so the real one may well be a semiconductor."]}, "run_times": {"this_property": ["HSE06 single point with band energies (20 atoms, 54 k-points, bands at 8 k-points, spin-polarised): 37 min on 16 vCPUs (Intel Xeon).", "HSE06 single point with band energies (20 atoms, 54 k-points, bands at 8 k-points, spin-polarised): 13 min on 32 vCPUs (Intel Xeon).", "PBEsol+U single point (20 atoms, 3×3×3 k-mesh, spin-polarised): 73 s on 4 vCPUs (Intel Xeon).", "PBEsol+U single point, 3 runs (20 atoms, 3×3×3 k-mesh, spin-polarised): 3.7 to 4.5 min each on 16 vCPUs (Intel Xeon), summing to 12 min.", "PBEsol+U search for the lowest filling of the orbitals (20 atoms, 3×3×3 k-mesh, spin-polarised, light settings): 16 min on 16 vCPUs (Intel Xeon).", "PBEsol+U single point (20 atoms, 3×3×3 k-mesh, spin-polarised): 11 s on 4 vCPUs (Intel Xeon).", "PBEsol+U single point, with its SCF unconverged (20 atoms, 3×3×3 k-mesh, spin-polarised): 1.8 min on 16 vCPUs (Intel Xeon).", "Together these used 25 vCPU-hours."]}}